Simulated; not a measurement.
{"formula": "SrNi2P2", "space_group": "I4/mmm", "property": "surface energy and work function", "of": {"face": "(0 0 1)", "terminations": ["Sr, with P at 1.68 Å beneath it as cut", "P, with 2 Ni at 1.09 Å beneath it as cut"]}, "method": {"name": "r²SCAN on a slab", "program": "dft", "known_error": "In our r²SCAN tests, work functions were 0.2 eV too low on average and up to 0.7 (37 faces of 16 crystals), and five elements' mean surface energies within 21% of measurement; compounds' are untested."}, "notes": ["The surface stress is rough: in our test on one face of a metal, it went from 0.8 to 1.9 N/m with the mesh and the thickness.", "The cut breaks 26.5 Sr–P (3.22 Å) bonds per nm², for the two new faces together.", "The slab's two sides differ, so its energy and stress are their means, and any pair of numbers is in the order of the terminations.", "The slab is bare and stoichiometric. A learned potential (PET-OMat) chose its cut and starting positions, from which r²SCAN relaxed it, with its middle held. A reconstruction may have been missed, and no other thickness was tried."], "values": {"mean_surface_energy_J_per_m2": 0.99, "work_function_eV": [3.08, 5.0], "mean_tensile_surface_stress_averaged_over_directions_N_per_m": -0.3, "outer_atoms_move_out_from_slab_middle_A": [{"Sr": -0.26}, {"P": -0.17}]}, "structure": {"cell": {"a": 3.888, "c": 11.101}, "sites": [["Sr", "2a", 0, 0, 0], ["Ni", "4d", 0, 0.5, 0.25], ["P", "4e", 0, 0, 0.3485]], "relaxed_in": "r²SCAN", "starting_structure": "a calculated one from the Materials Cloud three-dimensional crystals database, as copied in the data set Massive Atomic Diversity", "slab": {"atoms": 30, "thickness_A": 16.7, "surface_cell": {"a": 3.89, "b": 7.78, "gamma": 90.0}}}, "ground_state": {"method": "r²SCAN", "program": "dft", "energy_above_hull_meV_per_atom": 0, "magnetic_order": "none"}, "notes_on_the_results": {"notes": ["Relaxing doubles the face's cell.", "Another cut of this face gives 0.92 J/m²."]}, "run_times": {"this_property": ["The learned potential PET-OMat, first guess at the structure, which DFT may not use (5 atoms): 7 s on 4 vCPUs (Intel Xeon).", "The learned potential PET-OMat, screening and relaxations of candidate slabs, 3 runs (at most 112 atoms): from 33 s (1 face) to 3.2 min (12 faces) on 16 vCPUs, summing to 4.5 min.", "r²SCAN relaxation in a fixed cell, 4 runs (cell with vacuum): from 31 s (20 atoms, 60 k-points, 5 steps) to 1.8 min (30 atoms, 50 k-points, 8 steps) on 16 vCPUs (AMD EPYC), summing to 4.4 min.", "r²SCAN single point, 6 runs: from 21 s (10 atoms, 1,200 k-points) to 89 s (30 atoms, 98 k-points, cell with vacuum) on 16 vCPUs (AMD EPYC), summing to 4.8 min.", "r²SCAN single point, 2 runs (5 atoms): 55 s (3,528 k-points) and 64 s (2,450 k-points) on 4 vCPUs (AMD EPYC).", "Together these used 3.8 vCPU-hours.", "These runs were for 4 cuts of its faces together."]}}